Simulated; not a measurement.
{"fragment": "H", "formula": "H", "covered_by": "CO*, 10 in the cell, or 9.9 a nm²", "face": "Rh(111)", "about": "Part of a network of reactions for the thermal atomic layer deposition of Rh on itself. The slab was cut from the crystal at rev-vdW-DF2's lattice (a = 3.811 Å), and is 6.6 Å thick, with its lowest 50% of atoms held. In rev-vdW-DF2's tests of this slab with Cl, CO and an adatom, a finer k-mesh than the energies' moved an energy of adsorption by up to 0.01 eV (0.6%), a wider cell (where the site was the same) by 0.04 eV (2.1%), and more held layers by 0.06 eV (3.0%), where the percentages are of those energies' mean size. The clean slab has no moment in rev-vdW-DF2, but r²SCAN+rVV10 has a magnetic state that is 3 meV an atom lower, which isn't used.", "method": "Plane-wave PAW DFT in our DFT code. rev-vdW-DF2 made the structures and vibrations, from starts that learned potentials proposed, and r²SCAN+rVV10, optB88-vdW and RPBE are single points on those structures. optB88-vdW is close kin to rev-vdW-DF2, so their agreement shows little. RPBE has no dispersion, so it binds large fragments too weakly, to the slab and to each other. A star marks what is adsorbed. Energies are electronic, with no zero-point energy unless they say so. PET-MAD ran with D3 dispersion. The slab is Rh64, with its lowest 32 atoms held, in a cell of 1.01 nm² by 22.5 Å, with a dipole correction. Its k-mesh is 2×2 shifted for structures and 3×3 shifted for energies, which are extrapolated from a Gaussian smearing of 0.2 eV. Each energy had a search for lower electronic states. rev-vdW-DF2's also tested for a magnet, and the other methods have spin only where it found one. In a bond or a structure the slab's atoms are marked (s) and the layer's (l), and z is from the slab's highest atom under the layer alone. Atoms count as bonded within 1.22 times the sum of their covalent radii plus 0.1 Å, and hollows of different stacking aren't told apart. Wavenumbers are with the slab held still, so by the reduced mass the stretch of a bond to one of its atoms is too low, by up to about half where that atom is much the lighter. The layer is held still too, so the stretch of a heavy atom's bond to one of its light atoms can be several times too low. The layer's copies are spectators, and whatever the equation names is added to them. Every structure has that same count, which stay whole on the slab but are arranged anew, and its energy is taken against the layer alone, as its own search arranged it, which needn't be the lowest way. What is added can squeeze the spectators into the rest of a small cell, which can cost more than on a wide face at this coverage. Only a metal atom that is added, bare or in a complex, may bond to spectators, and not if one of its ligands is their like. Any other bond to one counts as another species, and so as another step. Whether such a layer would form, or last at a process's temperature, isn't tested here.", "the_layer_alone_in_rev-vdW-DF2": {"copies_by_their_bonds": {"C to 3 Rh": 6, "C to 2 Rh": 2, "C to 1 Rh": 2}}, "known_errors": ["Against 9 binding energies of H, O and small molecules on Ru, Rh and Ir, derived from measurements, the mean absolute error was 0.33 eV (29% of the mean size) in rev-vdW-DF2, 0.49 (43%) in r²SCAN+rVV10, 0.33 (29%) in optB88-vdW and 0.29 (25%) in RPBE. In rev-vdW-DF2, all of them were too strong. RPBE's error is mostly that of NH₃ and two alkanes, which it binds too weakly or not at all. In rev-vdW-DF2, 7 differences between them of over 0.2 eV (0.61 on average) were 25% off, and 100% had the right sign. So rev-vdW-DF2 missed our pass mark (0.2 eV and 25%, with differences under 50% off and 85% right in sign). Trends between faces are barely tested. No measured case had a halogen, a precursor or a large ligand, or was on Mo or a compound.", "That check is of clean faces. Among spectators only two values were checked, water's binding among O on Ru and CO's barrier to burning among O on Rh (with 0.44 of a layer, against the measured 0.5), and the mean absolute error was 0.18 eV (20% of the mean size) in rev-vdW-DF2, 0.33 (37%) in r²SCAN+rVV10, 0.18 (21%) in optB88-vdW and 0.27 (30%) in RPBE. These are too few for a pass.", "A lower arrangement may exist. A fragment that is no step's reactant has seldom had such a start.", "Of 161 random states and tops on covered faces, a search twice as long from another seed found one lower by over 0.1 eV for 29 (18%), by 1.12 eV at most, and only a higher one for 25. It found one for 1 of the 2 that had none.", "In 14 random cases with no spin in the narrower cells, VASP's r²SCAN+rVV10 gave the saddles' heights over their two ends within 0.008 eV of this program's on average (1.0% of their mean size), and 0.04 eV at worst."], "search": "The learned potential PET-MAD relaxed 56 starts, and then 32 changes to the lowest. Another learned potential relaxed the lowest again. DFT relaxed 5 of the proposed structures.", "reaction": "0.5 H2(g) → H*", "its_energy_eV": {"covered": {"rev-vdW-DF2": -0.28, "r²SCAN+rVV10": -0.44, "optB88-vdW": -0.28, "RPBE": -0.15, "range": "0.29 eV, 101% of their mean size (0.16 eV without RPBE)", "signs": "agree"}, "clean": {"rev-vdW-DF2": -0.52, "r²SCAN+rVV10": -0.64, "optB88-vdW": -0.46, "RPBE": -0.37}}, "rise_from_the_clean_face_eV": {"rev-vdW-DF2": 0.24, "r²SCAN+rVV10": 0.2, "optB88-vdW": 0.18, "RPBE": 0.22, "range": "0.06 eV, 29% of their mean size (0.06 eV without RPBE)", "signs": "agree"}, "in_rev-vdW-DF2": {"bonded": "H to 3 Rh", "bonded_on_the_clean_face": "H to 3 Rh", "bonds_to_the_slab_Å": {"H1–Rh(s)": [1.85, 1.85, 1.87]}, "bader_charge_e": -0.13, "work_function_eV": {"the_layer_alone": 7.07, "with_it": 6.95}, "wavenumbers_cm-1": "755 765 1149", "to_the_nearest_spectators_Å": ["H1–C(l) 2.84", "H1–C(l) 2.84", "H1–C(l) 3.12"], "structure_Å": "H1 0.00 0.00 0.85; Rh(s) 0.01 -1.58 -0.11; Rh(s) -1.36 0.79 -0.15; Rh(s) 1.37 0.78 -0.11; C(l) 2.62 0.90 1.46; C(l) 0.54 -2.72 1.46; C(l) 0.08 2.98 1.78"}, "run_times": ["a search for a fragment's layers with the learned potential PET-MAD (104 atoms): 1,546 s on 16 vCPUs (AMD EPYC).", "anneals by molecular dynamics, and relaxations with a learned potential, and not DFT (84 atoms): 80 s on one shared H100.", "relaxations with a learned potential, and not DFT, 2 runs (84 to 85 atoms): 2 s each on one shared H100.", "rev-vdW-DF2 relaxation of a slab in our DFT code, 9 runs (84 to 85 atoms): 51 to 164 s each on 16 vCPUs (AMD EPYC, Intel Xeon).", "rev-vdW-DF2 single point on a slab in our DFT code, with a search for lower electronic states, 4 runs (84 to 85 atoms): 41 to 279 s each on 16 vCPUs (AMD EPYC, Intel Xeon).", "a search for a fragment's poses with the learned potential PET-MAD (65 atoms): 43 s on 16 vCPUs (AMD EPYC).", "a search for a fragment's poses among spectators with the learned potential PET-MAD (85 atoms): 229 s on 16 vCPUs (Intel Xeon).", "r²SCAN+rVV10 single point on a slab in our DFT code, with a search for lower electronic states, 2 runs (84 to 85 atoms): 127 to 224 s each on 16 vCPUs (AMD EPYC, Intel Xeon).", "optB88-vdW single point on a slab in our DFT code, with a search for lower electronic states, 2 runs (84 to 85 atoms): 64 to 68 s each on 16 vCPUs (AMD EPYC).", "RPBE single point on a slab in our DFT code, with a search for lower electronic states, 2 runs (84 to 85 atoms): 72 to 76 s each on 16 vCPUs (Intel Xeon).", "rev-vdW-DF2 force constants of an adsorbate by finite differences in our DFT code (85 atoms): 74 s on 16 vCPUs (AMD EPYC)."]}